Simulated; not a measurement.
{"formula": "LaRuZn", "space_group": "P-62m", "property": "Mössbauer parameters", "of": {"nucleus": "99Ru"}, "method": {"name": "r²SCAN", "program": "dft", "known_error": "In our tests its isomer shifts missed 11 measured ones by 0.06 mm/s on average, of a range of 1.9."}, "notes": ["The parameters are for atoms at rest. Velocities are for the γ ray of 89.4 keV. The coupling is eQVzz, for the excited level's tabulated quadrupole moment Q of +231 mb (Stone, IAEA, INDC(NDS)-0833, 2021). A site's number counts its element's sites in the structure's order.", "The isomer shift is against Ru metal, from the density at the nucleus by a straight line that is fitted to the measured shifts of 11 sites. Four of those are complex ions, which we calculated in salts of our own choice. We haven't compared this nucleus's calculated couplings with measured ones."], "structure": {"cell": {"a": 7.013, "c": 4.227}, "sites": [["La", "3f", 0.4174, 0, 0], ["Ru", "1a", 0, 0, 0], ["Ru", "2d", "1/3", "2/3", 0.5], ["Zn", "3g", 0.7704, 0, 0.5]], "relaxed_in": "r²SCAN", "starting_structure": "a calculated one from the Alexandria database"}, "values": {"sites": {"Ru1": {"isomer_shift_mm_per_s": -0.17, "quadrupole_coupling_mm_per_s": -0.69, "Vzz_1e21_V_per_m2": -8.92, "asymmetry": 0, "Vzz_axis": "along c"}, "Ru2": {"isomer_shift_mm_per_s": -0.11, "quadrupole_coupling_mm_per_s": 0.31, "Vzz_1e21_V_per_m2": 3.99, "asymmetry": 0, "Vzz_axis": "along c"}}, "mean_isomer_shift_mm_per_s": -0.13}, "ground_state": {"method": "r²SCAN", "program": "dft", "energy_above_hull_meV_per_atom": 92, "magnetic_order": "none"}, "notes_on_the_results": {"notes": ["By Löwdin's projections, Ru1's d orbitals hold 7.91 electrons, and dxy + dx²−y² − (dxz + dyz)/2 − dz² is −0.05, with z along the axis of Vzz; Ru2's d orbitals hold 7.71 electrons, and dxy + dx²−y² − (dxz + dyz)/2 − dz² is −0.06, with z along the axis of Vzz. These counts move charge from anions to cations, so they compare only between sites with like neighbours, and to about 0.03 electron. A positive imbalance makes Vzz more positive, but uneven p orbitals, which aren't counted, often outweigh it."]}, "run_times": {"this_property": ["r²SCAN single point with electric field gradients (9 atoms, 2,736 k-points): 13 s on 16 vCPUs (AMD EPYC).", "r²SCAN single point with electric field gradients (9 atoms, 1,215 k-points): 65 s on 4 vCPUs (Intel Xeon).", "r²SCAN single point (9 atoms, 588 k-points): 54 s on 4 vCPUs (Intel Xeon).", "Together these used 11 vCPU-minutes."]}}